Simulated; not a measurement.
{"formula": "K2Fe2NpO6", "space_group": "Cm", "property": "Mössbauer parameters", "of": {"nucleus": "237Np"}, "method": {"name": "r²SCAN", "program": "dft", "known_error": "In our tests its isomer shifts missed 6 measured ones by 6 mm/s on average, of a range of 92."}, "notes": ["The parameters are for atoms at rest. They are calculated with harder PAW data than usual. Velocities are for the γ ray of 59.54 keV. They are calculated without the U, on the structure and in the magnetic order that r²SCAN+U gave. The coupling is eQVzz, for the ground level's tabulated quadrupole moment Q of +3886 mb (Stone, IAEA, INDC(NDS)-0833, 2021).", "The isomer shift is against NpAl₂, from the density at the nucleus by a straight line that is fitted to the measured shifts of 6 sites. So few sites, of which only one is in a metal, make the known error itself unsure. The one of Np(VI) was missed by 16 mm/s when it was left out of the fit. We haven't compared this nucleus's calculated couplings with measured ones.", "Spin–orbit coupling is left out, which can move the gradients at and beside Np. In our tests it moved some heavy elements' by next to nothing, and Bi's in Bi₂Se₃ by over half.", "The gradients are those of the magnetic state, whose order, uneven filling of the orbitals or slight distortion can give a site a gradient or an asymmetry that the structure's symmetry forbids.", "The remaining notes are on the crystal's structure and ground state.", "The ground state's moments on neptunium are the spins alone, without the orbital moments that spin–orbit coupling brings. The real moments on neptunium, and their order, may be quite different, or they may vanish.", "In our tests on oxides, the gap in r²SCAN with a U missed measured ones by 0.5 eV on average, and was about as often too wide as too narrow.", "With spin–orbit coupling a gap in r²SCAN+U is usually too narrow, so it needn't be nearer the real one than the gap without.", "r²SCAN+U can choose the wrong magnetic order, or give one to a crystal that really has none."], "caution": "The crystal's structure or ground state is in some doubt; see the notes after the results.", "structure": {"cell": {"a": 5.601, "b": 9.445, "c": 6.618, "beta": 109.31}, "sites": [["K", "4b", 0, 0.1774, 0], ["Fe", "4b", 0.0087, 0.3375, 0.4954], ["Np", "2a", 0.9956, 0, 0.4994], ["O", "2a", 0.2681, 0, 0.3341], ["O", "2a", 0.7515, 0, 0.6803], ["O", "4b", 0.2095, 0.1668, 0.6721], ["O", "4b", 0.2778, 0.34, 0.3171]], "relaxed_in": "r²SCAN+U (U = 2.5 eV on Fe and 1 eV on Np)", "starting_structure": "a calculated one from the Alexandria database"}, "values": {"sites": {"Np": {"isomer_shift_mm_per_s": -55, "quadrupole_coupling_mm_per_s": null}}}, "ground_state": {"method": "r²SCAN+U", "program": "dft", "energy_above_hull_meV_per_atom": 164, "magnetic_order": "antiferromagnetic"}, "notes_on_the_results": {"notes": ["At Np the calculation gives a quadrupole coupling eQVzz of +76.35 mm/s, from Vzz = +39.0 at 53° to its shortest bond (to O) and η = 0.15, with Vzz in 10²¹ V/m².", "No quadrupole coupling is given as a value, since the f shell may be partly filled, and this calculation can't be relied on for which of its orbitals are filled.", "No hyperfine field is given, since at Np it usually comes mostly from the 5f electrons' orbital moment, which needs spin–orbit coupling.", "The remaining notes are on the crystal's structure and ground state.", "The crystal's relaxation began in space group C2/m with 11 atoms in the primitive cell, and didn't keep that symmetry.", "The pattern of the opposed spins is in doubt, since the order that was lowest in rougher runs seems to lack a change of structure by which the ground state gained.", "Against the structure on which the magnetic orders were first compared, the lowest one's relaxation shifts atoms by up to 0.08 Å.", "The electrons with a U may settle in several states, and this is the lowest that a search found in this cell. An order of f orbitals can distort a crystal far more here than it really does."]}, "run_times": {"this_property": ["r²SCAN single point, 2 runs (22 atoms, spin-polarised): 61 s (32 k-points) and 3.7 min (140 k-points) on 16 vCPUs (Intel Xeon).", "r²SCAN single point with electric field gradients (22 atoms, 140 k-points, spin-polarised, 800 eV cutoff): 6.0 min on 16 vCPUs (Intel Xeon).", "Together these used 2.9 vCPU-hours."]}}